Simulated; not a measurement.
{"formula": "LiNbO3", "space_group": "R3c", "property": "refractive index and optical absorption", "method": {"name": "r²SCAN by independent particles, moved to HSE06's gap, without excitons, local fields, phonons or spin–orbit coupling", "program": "dft", "known_error": "In our tests on 54 crystals with direct gaps over 1.2 eV, it missed the refractive index measured below the gap by 3% on average, while Abbe numbers were about a quarter too high, and absorption near the edge was often only half the measured."}, "notes": ["The onsets share the error of HSE06's gap. In our tests on 35 oxides of early transition metals to which it gave over 4 eV, HSE06's gap was always wider than the measured one, mostly an edge of absorption, by 1.0 eV on average.", "The remaining notes are on the crystal's structure and ground state.", "In a wide-gap oxide of Ti, V, Nb, Ta, Mo or W, the gap in r²SCAN is typically 0 to 15% below the measured edge of absorption, by our tests."], "values": {"refractive_index_at_long_wavelengths": 2.17, "electronic_permittivity": 4.69, "refractive_index_at_589_nm": 2.23, "refractive_index_at_589_nm_by_polarisation": {"across c": 2.26, "along c": 2.16}, "birefringence_at_long_wavelengths": 0.098, "birefringence_at_589_nm": 0.107, "abbe_number": 26, "onset_of_direct_absorption_at_1_per_μm_eV": 5.1, "onset_above_band_gap_eV": 0.07, "onset_of_direct_absorption_at_10_per_μm_eV": 5.3, "direct_absorption_at_589_nm_per_μm": 0, "efficiency_of_an_ideal_solar_cell_0.5_μm_thick_by_direct_absorption_percent": 0.0}, "measured": ["The measured optical gap is 3.95 eV, taking the gap as indirect, at an unstated temperature, by optical absorption, on a near-stoichiometric single crystal, taken here to be of the form with space group R3c (Bhatt et al., Physica Status Solidi A, 2012).", "The measured electronic permittivity is 4.6, along c (quoted by Li et al., Scientific Reports, 2016).", "The measured refractive index is 2.13, for light of 1,550 nm polarised along c (quoted by Zhu et al., arXiv:2102.11956, 2021).", "The measured refractive index is 2.21, for light of 1,550 nm polarised in the basal plane (quoted by Zhu et al., arXiv:2102.11956, 2021).", "A measured optical gap includes the effect of vibrations, which usually narrow it, by as much as 1 eV in the widest gaps. The exciton's binding lowers it too, and only some calculations include that. It can lie above a calculated one where the gap is indirect or forbidden, or where it is read from a Tauc plot, which depends on the kind of transition that is assumed.", "An index that is measured with visible or near-infrared light lies above its long-wavelength limit, and the more so the nearer the light is to the gap.", "Measured: electronic permittivity 4.5 (single crystal, at 1060 nm, square of refractive index at 1.06 um).", "Measured: refractive index 2.31.", "Measured: refractive index 2.286 (ferroelectric, trigonal, single crystal, at 633 nm, in the basal plane).", "Measured: refractive index 2.2083 (single crystal, at 600 nm, along c, 298 K).", "Measured: refractive index 2.2 (average index).", "Measured: refractive index 2.31 (single crystal, at 577 nm, in the basal plane).", "Measured: refractive index 2.2 (trigonal, single crystal, at 633 nm, along c).", "Measured: refractive index 2.29 (at 633 nm, zero field).", "Measured: refractive index 2.21 (at 1550 nm, in the basal plane).", "Measured: refractive index 2.2 (at 550 nm, along c, 300 K).", "Measured: size of the birefringence 0.09 (single crystal, at 589 nm).", "Measured: size of the birefringence 0.0919 (single crystal, at 600 nm)."], "structure": {"cell": {"a": 5.138, "c": 13.885}, "sites": [["Li", "6a", 0, 0, 0], ["Nb", "6a", 0, 0, 0.218], ["O", "18b", 0.0448, 0.3436, 0.281]], "relaxed_in": "r²SCAN", "starting_structure": "a calculated one from the Materials Project"}, "ground_state": {"method": "r²SCAN", "program": "dft", "energy_above_hull_meV_per_atom": 0, "magnetic_order": "none"}, "notes_on_the_results": {"notes": ["Every transition is moved up by 1.03 eV, which makes the least direct gap 5.10 eV, as in HSE06. The band gap in HSE06 is 5.03 eV, and without phonons nothing is absorbed between the two.", "The transition across r²SCAN's least direct gap, at Γ, is weak: its Kane energy 2|p|²/m is 0.33 eV, as a mean over polarisations (0.50 across c and 0.00 along c). Several states lie at each end, and the Kane energy is summed over those at one end. The first transition at that point whose mean Kane energy is 1 eV or more lies 0.88 eV higher.", "The polarisations' onsets lie close together: their spread, from where one reaches 1 per μm to where all do, is 0.03 eV.", "Up to 12 eV, the mean ε₂, smoothed by 0.1 eV, has peaks of 8.8 at 5.8 eV, 10 at 6.6 eV and 5.8 at 10.2 eV.", "The remaining notes are on the crystal's structure and ground state.", "The crystal's relaxation began in space group P1 with 60 atoms in the primitive cell, and ended within 0.03 Å of the higher symmetry of space group R3c."]}, "run_times": {"this_property": ["HSE06 single point with band energies (10 atoms, 4×4×4 k-mesh, bands at 5 k-points): 16 s on 16 vCPUs (AMD EPYC).", "r²SCAN single point with independent-particle optics (10 atoms, 196 k-points, 70 bands, k·p interpolation between the k-points): 44 s on 4 vCPUs (AMD EPYC).", "r²SCAN single point with independent-particle optics (10 atoms, 196 k-points, 1 k-point for the optics, 27 empty bands): 13 s on 4 vCPUs (AMD EPYC).", "Together these used 8.1 vCPU-minutes."]}}